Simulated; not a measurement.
{"material": "amorphous GaScO₃ on monolayer WSe₂", "family": "amorphous insulators on monolayer channels", "design": {"channel": "WSe2", "host": "Ga", "guest": "Sc", "share": 0.5, "nitrogen": 0}, "what": "one periodic stack of amorphous GaScO₃ and monolayer WSe₂, with two interfaces", "formula": "Ga27Sc27W12H8O85Se24", "method": "A stack is periodic, with one perfect trigonal prismatic sheet of 12 formula units between the two faces of a film of the insulator. The film was melted and quenched alone by the learned potential PET-MAD, with every mass set to 25 u, and four hydrogens on each face, which extra anions balance (two H₂O in an oxide). Restraints kept it within 21 Å, the anions apart, and each hydrogen on an anion near its face. That potential, with D3's dispersion, laid the sheet on the film and set the stack's height. Then r²SCAN+rVV10 relaxed its atoms for up to about eight steps at Γ, and r²SCAN at one other k-point lined up the sheet and the film's middle by the potentials at their atoms. The insulator's edges are medians over 6 cells of the glass alone, which PET-MAD quenched and r²SCAN relaxed. They are from PBE0 with 1/ε∞ of exact exchange, in one snapshot of PET-MAD's zero-point and 300 K vibrations. The sheet is cut from the 2H crystal, as r²SCAN+rVV10 relaxes that. Its edges are the free sheet's in HSE06, each moved as spin–orbit coupling moves r²SCAN's. The code is our DFT code, but for the crystal, the spin–orbit shifts and the glass's ε∞, which are VASP's.", "check_against_measurements": {"summary": "This method failed its check, against 20 barriers for holes by photoemission on MoS₂ and WS₂ of one or more layers. A change of insulator was 1.31 eV off (root mean square), where 0.5 was allowed and predicting no change gives 1.28. The values were 1.0 eV off, and the worst, one each of TiO₂ and ZnO, 2.5 eV. Three changes of channel on silica were 0.95 eV off, against 0.57. Six conduction edges by internal photoemission were from 0.4 eV too low to 1.4 eV too high. These figures are from before hydrogen was tethered to the anions in the melt. The channel's gap, which the barrier for electrons subtracts, is unchecked, as are the density, the permittivity and the bonds.", "properties": {}}, "caveats": ["The barriers rest on the dipoles of the film's faces, which the potential and the assumed amount of hydrogen set, and the standard errors leave that out. The potential feels no long-range field, and nothing keeps a film unpolarised. So a stack's barriers are for the film's middle, between faces whose own can differ by 2 eV. An insulator that is grown on a sheet may meet it quite differently, and its screening of the sheet's gap isn't included.", "A stack has a gap if r²SCAN gives it over 0.3 eV at its one k-point. The others are averaged in, and the mean is unsound if they are the majority.", "By our own rule, a cell is partly crystallised if its cations' strongest Bragg peak is over half a perfect crystal's. Glassy ones have 0.15 to 0.4 of it, and some lie between.", "The hybrid's gaps of these glasses can miss those of real films by about 2 eV either way. Silica's is 9.9 eV against a measured 8.9 (Afanas'ev and Stesmans, 2000).", "The quick quench leaves defects in some films, such as molecules of water, or silicon with under four anions."], "this_stack": {"electron_barrier_ev": 1.472, "hole_barrier_ev": 2.198, "r2scan_gap_at_one_k_point_ev": 2.282}, "mean_of_all_stacks": {"electron_barrier_ev": 1.047, "hole_barrier_ev": 2.621, "percent_with_a_gap": 100.0}, "partly_crystallised": false, "strongest_bragg_peak_of_the_cations": 0.249, "closest_pair_across_without_hydrogen": {"atoms": "Se–O", "angstrom": 2.94}, "hydrogens_on_no_anion": 0, "oxygens_with_two_or_more_hydrogens": 2, "quench_ps": 14.1, "structure_from_learned_potential": {"lattice_angstrom": [[11.424, 0.0, 0.0], [-5.712, 9.894, 0.0], [0.0, 0.0, 24.755]], "sites_fractional": [["W", 0.1646, 0.6736, 0.0615], ["Se", 0.8299, 0.3362, 0.9953], ["Se", 0.8329, 0.3371, 0.13], ["W", 0.3318, 0.004, 0.0635], ["Se", 0.9968, 0.6711, 0.9954], ["Se", 0.9988, 0.6694, 0.1306], ["W", 0.1655, 0.1702, 0.0637], ["Se", 0.833, 0.8365, 0.9994], ["Se", 0.8318, 0.8367, 0.1314], ["W", 0.3339, 0.5031, 0.0617], ["Se", 0.9982, 0.1674, 0.996], ["Se", 0.9994, 0.1725, 0.1308], ["W", 0.498, 0.837, 0.0634], ["Se", 0.1651, 0.5035, 0.9949], ["Se", 0.1641, 0.5046, 0.1248], ["W", 0.4982, 0.3365, 0.0635], ["Se", 0.1654, 0.0034, 0.9964], ["Se", 0.1662, 0.0045, 0.1313], ["W", 0.6638, 0.6684, 0.0644], ["Se", 0.3319, 0.3348, 0.9955], ["Se", 0.3316, 0.338, 0.1304], ["W", 0.8325, 0.0051, 0.0646], ["Se", 0.5007, 0.6716, 0.9959], ["Se", 0.4961, 0.669, 0.1304], ["W", 0.665, 0.1707, 0.0636], ["Se", 0.3335, 0.8393, 0.9954], ["Se", 0.3306, 0.8362, 0.1302], ["W", 0.8317, 0.5035, 0.0632], ["Se", 0.4986, 0.1703, 0.9962], ["Se", 0.4985, 0.1703, 0.1309], ["W", 0.0006, 0.837, 0.0643], ["Se", 0.6647, 0.5037, 0.9965], ["Se", 0.6651, 0.5024, 0.1311], ["W", 0.9958, 0.3342, 0.0616], ["Se", 0.6659, 0.0041, 0.9972], ["Se", 0.6641, 0.0035, 0.1311], ["Sc", 0.6378, 0.3692, 0.6232], ["O", 0.2106, 0.9411, 0.6506], ["Sc", 0.1651, 0.1319, 0.7692], ["O", 0.0002, 0.8571, 0.5892], ["O", 0.9829, 0.6188, 0.5646], ["Ga", 0.346, 0.6016, 0.2757], ["O", 0.5004, 0.4885, 0.7051], ["O", 0.3228, 0.0967, 0.7516], ["Ga", 0.4853, 0.3678, 0.7989], ["Ga", 0.654, 0.9241, 0.53], ["Sc", 0.7868, 0.2881, 0.4927], ["Ga", 0.9648, 0.137, 0.3172], ["Ga", 0.662, 0.0839, 0.6372], ["O", 0.4548, 0.1286, 0.3991], ["Sc", 0.8373, 0.5719, 0.4258], ["O", 0.7038, 0.5888, 0.5951], ["O", 0.7009, 0.3799, 0.4538], ["Sc", 0.989, 0.8033, 0.7792], ["Ga", 0.2732, 0.9525, 0.801], ["O", 0.2267, 0.8187, 0.5483], ["Sc", 0.5637, 0.7448, 0.421], ["O", 0.6226, 0.9185, 0.6692], ["O", 0.0213, 0.9539, 0.724], ["O", 0.9333, 0.0082, 0.5102], ["O", 0.3819, 0.3008, 0.4662], ["Ga", 0.5723, 0.5774, 0.3221], ["O", 0.1273, 0.9724, 0.824], ["O", 0.1508, 0.0199, 0.4367], ["O", 0.032, 0.6667, 0.3727], ["O", 0.3105, 0.3303, 0.7899], ["O", 0.8661, 0.5944, 0.7694], ["O", 0.1839, 0.5166, 0.534], ["O", 0.4543, 0.8257, 0.3958], ["O", 0.5959, 0.3343, 0.7544], ["O", 0.5731, 0.5542, 0.8071], ["Sc", 0.7575, 0.2665, 0.3466], ["O", 0.4845, 0.2357, 0.8464], ["O", 0.9544, 0.5228, 0.2603], ["Sc", 0.0539, 0.8541, 0.3886], ["O", 0.9738, 0.4284, 0.71], ["Ga", 0.3497, 0.4174, 0.4185], ["Sc", 0.9348, 0.4546, 0.6298], ["Ga", 0.3578, 0.3655, 0.6643], ["Sc", 0.8023, 0.8005, 0.6067], ["O", 0.1926, 0.4147, 0.422], ["O", 0.5594, 0.1345, 0.4995], ["Ga", 0.8881, 0.0772, 0.4492], ["O", 0.2726, 0.4786, 0.6761], ["O", 0.4712, 0.9924, 0.6129], ["O", 0.75, 0.18, 0.4183], ["O", 0.9611, 0.4859, 0.4686], ["O", 0.7075, 0.9567, 0.7798], ["O", 0.1865, 0.4933, 0.7664], ["Sc", 0.5587, 0.022, 0.4283], ["Sc", 0.7035, 0.596, 0.7283], ["O", 0.4534, 0.622, 0.484], ["Sc", 0.5119, 0.8965, 0.7535], ["O", 0.7766, 0.3867, 0.5639], ["O", 0.7183, 0.872, 0.8907], ["O", 0.4637, 0.779, 0.2623], ["Ga", 0.2944, 0.2708, 0.2941], ["O", 0.4756, 0.882, 0.51], ["O", 0.1859, 0.4611, 0.2417], ["Ga", 0.0562, 0.4605, 0.2905], ["O", 0.229, 0.6882, 0.4586], ["Ga", 0.4007, 0.9856, 0.5422], ["O", 0.5164, 0.5482, 0.393], ["O", 0.7299, 0.643, 0.2848], ["O", 0.7253, 0.6034, 0.4893], ["O", 0.9947, 0.8661, 0.3028], ["O", 0.1905, 0.2169, 0.6896], ["Sc", 0.0945, 0.0311, 0.6469], ["O", 0.9737, 0.1619, 0.7575], ["Ga", 0.8075, 0.5611, 0.5438], ["O", 0.3039, 0.2757, 0.3682], ["O", 0.6899, 0.2845, 0.2612], ["Sc", 0.4112, 0.055, 0.3222], ["Sc", 0.0868, 0.9651, 0.515], ["Sc", 0.9641, 0.1535, 0.5716], ["O", 0.396, 0.1907, 0.2793], ["Sc", 0.241, 0.7289, 0.3791], ["O", 0.7501, 0.7562, 0.6815], ["Ga", 0.0881, 0.4244, 0.4728], ["Ga", 0.1141, 0.7815, 0.6096], ["Ga", 0.536, 0.2847, 0.4838], ["O", 0.9515, 0.2438, 0.4929], ["O", 0.5925, 0.0497, 0.3277], ["O", 0.7326, 0.2605, 0.6537], ["O", 0.4452, 0.9821, 0.8147], ["Ga", 0.3453, 0.6883, 0.5147], ["O", 0.0402, 0.3424, 0.6171], ["Ga", 0.6104, 0.9037, 0.3024], ["O", 0.7493, 0.2388, 0.7963], ["O", 0.3101, 0.0814, 0.5316], ["Sc", 0.1599, 0.6373, 0.7287], ["O", 0.6965, 0.9404, 0.4555], ["O", 0.2474, 0.9011, 0.352], ["Sc", 0.8298, 0.9351, 0.7186], ["O", 0.8632, 0.1182, 0.8731], ["O", 0.8032, 0.7889, 0.7804], ["Sc", 0.6435, 0.7545, 0.8211], ["O", 0.9053, 0.0127, 0.6366], ["O", 0.3525, 0.7787, 0.7034], ["Ga", 0.8142, 0.8258, 0.3209], ["O", 0.7805, 0.4969, 0.6738], ["O", 0.9364, 0.2882, 0.3178], ["O", 0.4729, 0.7183, 0.7879], ["O", 0.3564, 0.4163, 0.5875], ["O", 0.0954, 0.6424, 0.6532], ["Sc", 0.5595, 0.5691, 0.5387], ["Sc", 0.3882, 0.0717, 0.6787], ["Ga", 0.0881, 0.6762, 0.5], ["O", 0.374, 0.6788, 0.5917], ["O", 0.9417, 0.056, 0.3836], ["Ga", 0.2344, 0.4844, 0.6017], ["O", 0.1149, 0.175, 0.2782], ["Sc", 0.8038, 0.4064, 0.7424], ["Ga", 0.5585, 0.1641, 0.7866], ["O", 0.0105, 0.7698, 0.4695], ["O", 0.8032, 0.9753, 0.2884], ["O", 0.1574, 0.7784, 0.7757], ["O", 0.8451, 0.7357, 0.3807], ["O", 0.1456, 0.1476, 0.5747], ["Ga", 0.3383, 0.2434, 0.5641], ["O", 0.6513, 0.7784, 0.5594], ["Sc", 0.3748, 0.5284, 0.7589], ["Ga", 0.4444, 0.8152, 0.6399], ["Ga", 0.31, 0.1551, 0.4158], ["O", 0.2166, 0.5847, 0.3264], ["O", 0.6296, 0.77, 0.3416], ["O", 0.7469, 0.0849, 0.5684], ["O", 0.4101, 0.4783, 0.2849], ["O", 0.4226, 0.2436, 0.6387], ["Sc", 0.0856, 0.3385, 0.7104], ["O", 0.5405, 0.073, 0.7189], ["Sc", 0.8934, 0.6151, 0.3094], ["Ga", 0.8299, 0.1354, 0.8009], ["O", 0.7835, 0.4519, 0.3547], ["O", 0.53, 0.3609, 0.5491], ["H", 0.7657, 0.3697, 0.2479], ["H", 0.6059, 0.2865, 0.2571], ["H", 0.0474, 0.9428, 0.2794], ["H", 0.1679, 0.459, 0.2033], ["H", 0.7779, 0.9776, 0.8854], ["H", 0.8463, 0.1769, 0.8956], ["H", 0.7556, 0.85, 0.9218], ["H", 0.5304, 0.2609, 0.8807]]}, "structure_after_r2scan": {"lattice_angstrom": [[11.424, 0.0, 0.0], [-5.712, 9.894, 0.0], [0.0, 0.0, 24.755]], "sites_fractional": [["W", 0.1896, 0.722, 0.0644], ["Se", 0.8557, 0.3858, 0.998], ["Se", 0.8571, 0.386, 0.133], ["W", 0.3565, 0.0532, 0.0657], ["Se", 0.022, 0.7202, 0.9977], ["Se", 0.0235, 0.7189, 0.1335], ["W", 0.1895, 0.219, 0.066], ["Se", 0.8583, 0.8867, 0.0009], ["Se", 0.8566, 0.8861, 0.1341], ["W", 0.3569, 0.5528, 0.0651], ["Se", 0.0229, 0.2184, 0.9984], ["Se", 0.0233, 0.2205, 0.1336], ["W", 0.5225, 0.8855, 0.066], ["Se", 0.1901, 0.5535, 0.9973], ["Se", 0.1902, 0.5571, 0.1302], ["W", 0.5232, 0.386, 0.0659], ["Se", 0.1896, 0.0527, 0.9984], ["Se", 0.1907, 0.0532, 0.134], ["W", 0.6888, 0.7185, 0.0666], ["Se", 0.3562, 0.3851, 0.9982], ["Se", 0.3565, 0.3863, 0.1333], ["W", 0.8561, 0.0538, 0.0667], ["Se", 0.5231, 0.7192, 0.9985], ["Se", 0.5219, 0.7185, 0.1337], ["W", 0.6897, 0.2193, 0.0659], ["Se", 0.3579, 0.8878, 0.9976], ["Se", 0.3558, 0.8863, 0.1332], ["W", 0.8566, 0.553, 0.0657], ["Se", 0.5234, 0.2199, 0.9983], ["Se", 0.5231, 0.2193, 0.1334], ["W", 0.0247, 0.8861, 0.0666], ["Se", 0.6894, 0.553, 0.9985], ["Se", 0.6899, 0.552, 0.1338], ["W", 0.0228, 0.3859, 0.0649], ["Se", 0.6894, 0.0523, 0.9989], ["Se", 0.6883, 0.0524, 0.134], ["Sc", 0.632, 0.3558, 0.6225], ["O", 0.2045, 0.9283, 0.6498], ["Sc", 0.1619, 0.1201, 0.7686], ["O", 0.9948, 0.8469, 0.588], ["O", 0.9764, 0.6081, 0.5641], ["Ga", 0.337, 0.5911, 0.2754], ["O", 0.4965, 0.4775, 0.7036], ["O", 0.3184, 0.0835, 0.7504], ["Ga", 0.4825, 0.3557, 0.7976], ["Ga", 0.647, 0.9109, 0.5288], ["Sc", 0.7813, 0.2764, 0.493], ["Ga", 0.9552, 0.128, 0.3171], ["Ga", 0.6548, 0.0697, 0.6364], ["O", 0.4494, 0.1184, 0.3979], ["Sc", 0.829, 0.5591, 0.4249], ["O", 0.6974, 0.5773, 0.5944], ["O", 0.6932, 0.3604, 0.4498], ["Sc", 0.9849, 0.7915, 0.7785], ["Ga", 0.2691, 0.9398, 0.8], ["O", 0.2223, 0.8032, 0.5483], ["Sc", 0.5533, 0.7317, 0.4208], ["O", 0.6176, 0.9043, 0.6681], ["O", 0.0179, 0.9425, 0.7235], ["O", 0.9254, 0.9995, 0.5086], ["O", 0.3762, 0.2886, 0.4657], ["Ga", 0.5651, 0.5684, 0.3216], ["O", 0.124, 0.9606, 0.8233], ["O", 0.1456, 0.0113, 0.4363], ["O", 0.0238, 0.6564, 0.3725], ["O", 0.308, 0.3188, 0.7885], ["O", 0.8624, 0.5825, 0.7676], ["O", 0.1765, 0.5034, 0.5336], ["O", 0.4443, 0.8135, 0.3955], ["O", 0.591, 0.3211, 0.7522], ["O", 0.5726, 0.5413, 0.8064], ["Sc", 0.7473, 0.2574, 0.3494], ["O", 0.4832, 0.2241, 0.8449], ["O", 0.944, 0.5112, 0.26], ["Sc", 0.0469, 0.8444, 0.3891], ["O", 0.969, 0.4166, 0.7087], ["Ga", 0.3433, 0.4072, 0.4192], ["Sc", 0.9297, 0.4442, 0.6286], ["Ga", 0.3534, 0.3531, 0.6634], ["Sc", 0.7964, 0.7906, 0.6054], ["O", 0.1863, 0.405, 0.4215], ["O", 0.5511, 0.1205, 0.4987], ["Ga", 0.8762, 0.0688, 0.4472], ["O", 0.2672, 0.4649, 0.6751], ["O", 0.4641, 0.9769, 0.6123], ["O", 0.7483, 0.1629, 0.4193], ["O", 0.953, 0.4751, 0.4681], ["O", 0.7035, 0.9446, 0.7789], ["O", 0.1814, 0.4797, 0.7654], ["Sc", 0.5507, 0.0086, 0.4274], ["Sc", 0.7003, 0.5843, 0.7269], ["O", 0.444, 0.6062, 0.4834], ["Sc", 0.5078, 0.8826, 0.7527], ["O", 0.7712, 0.3759, 0.5628], ["O", 0.7119, 0.8598, 0.8911], ["O", 0.4536, 0.77, 0.2634], ["Ga", 0.2857, 0.2624, 0.2943], ["O", 0.4683, 0.8678, 0.5092], ["O", 0.1762, 0.4561, 0.2406], ["Ga", 0.0452, 0.4482, 0.2902], ["O", 0.2204, 0.6753, 0.458], ["Ga", 0.394, 0.9719, 0.5416], ["O", 0.5091, 0.537, 0.3924], ["O", 0.723, 0.6359, 0.2845], ["O", 0.7158, 0.5842, 0.4881], ["O", 0.9867, 0.8542, 0.303], ["O", 0.1861, 0.2046, 0.6888], ["Sc", 0.0889, 0.0192, 0.6463], ["O", 0.9686, 0.1489, 0.7561], ["Ga", 0.8015, 0.5502, 0.5434], ["O", 0.2962, 0.2662, 0.3682], ["O", 0.6913, 0.2748, 0.2618], ["Sc", 0.4027, 0.042, 0.3212], ["Sc", 0.0794, 0.9576, 0.514], ["Sc", 0.9577, 0.1419, 0.5705], ["O", 0.3812, 0.1756, 0.2798], ["Sc", 0.2314, 0.7167, 0.3785], ["O", 0.7502, 0.7455, 0.6806], ["Ga", 0.0811, 0.4146, 0.472], ["Ga", 0.108, 0.7697, 0.6086], ["Ga", 0.531, 0.2727, 0.4824], ["O", 0.9457, 0.2351, 0.4931], ["O", 0.5859, 0.0396, 0.3296], ["O", 0.7253, 0.2467, 0.652], ["O", 0.4411, 0.9696, 0.813], ["Ga", 0.3366, 0.675, 0.5145], ["O", 0.0349, 0.3297, 0.6166], ["Ga", 0.6025, 0.894, 0.3029], ["O", 0.7447, 0.2254, 0.7946], ["O", 0.3014, 0.0659, 0.532], ["Sc", 0.1538, 0.6238, 0.7275], ["O", 0.6871, 0.9247, 0.4543], ["O", 0.2396, 0.8909, 0.3524], ["Sc", 0.8263, 0.9238, 0.718], ["O", 0.8584, 0.1051, 0.8721], ["O", 0.7994, 0.7772, 0.7796], ["Sc", 0.6401, 0.7401, 0.8211], ["O", 0.9, 0.0011, 0.6359], ["O", 0.3484, 0.7626, 0.7028], ["Ga", 0.8067, 0.8174, 0.3217], ["O", 0.7762, 0.4839, 0.6723], ["O", 0.9245, 0.2783, 0.3194], ["O", 0.4713, 0.7052, 0.787], ["O", 0.3513, 0.4031, 0.5863], ["O", 0.0907, 0.6307, 0.6522], ["Sc", 0.5516, 0.5551, 0.5384], ["Sc", 0.383, 0.0581, 0.6776], ["Ga", 0.0813, 0.6665, 0.4995], ["O", 0.3697, 0.6639, 0.5909], ["O", 0.935, 0.0447, 0.3827], ["Ga", 0.2289, 0.4711, 0.6008], ["O", 0.107, 0.1792, 0.2765], ["Sc", 0.7994, 0.3939, 0.7413], ["Ga", 0.5542, 0.1515, 0.7847], ["O", 0.0045, 0.7608, 0.4695], ["O", 0.795, 0.9658, 0.2885], ["O", 0.1533, 0.7668, 0.7743], ["O", 0.8376, 0.7257, 0.3807], ["O", 0.1392, 0.1353, 0.5735], ["Ga", 0.3328, 0.23, 0.5631], ["O", 0.6448, 0.7649, 0.5576], ["Sc", 0.3696, 0.5164, 0.7574], ["Ga", 0.4393, 0.8004, 0.639], ["Ga", 0.3044, 0.1449, 0.4143], ["O", 0.2065, 0.5725, 0.3257], ["O", 0.6215, 0.7604, 0.3417], ["O", 0.7394, 0.0713, 0.5672], ["O", 0.4026, 0.469, 0.2842], ["O", 0.4166, 0.2301, 0.6379], ["Sc", 0.0796, 0.3249, 0.7091], ["O", 0.5363, 0.0591, 0.7174], ["Sc", 0.8865, 0.6085, 0.3083], ["Ga", 0.8256, 0.1227, 0.7999], ["O", 0.7754, 0.4447, 0.3535], ["O", 0.5247, 0.3464, 0.5482], ["H", 0.7715, 0.3617, 0.2515], ["H", 0.611, 0.2822, 0.256], ["H", 0.0419, 0.9268, 0.2783], ["H", 0.1589, 0.402, 0.2081], ["H", 0.7711, 0.9649, 0.8848], ["H", 0.8431, 0.1653, 0.8944], ["H", 0.7544, 0.8415, 0.9213], ["H", 0.5255, 0.2467, 0.8799]]}, "definitions": "The barrier for holes is the channel's valence edge less the insulator's, and that for electrons is the insulator's conduction edge less the channel's. By our own rule, the glass's valence edge passes over one filled level for every 20 anions, which in oxides usually puts it 0.2 to 0.7 eV under the highest, and with nitrogen can put it further. Its conduction edge passes over up to as many empty levels that are spread over fewer than ten atoms.", "run_times": ["r²SCAN and HSE06 on the channel in our DFT code, 2 runs (3 to 12 atoms): 24 to 45 s each on 16 vCPUs (AMD EPYC, Intel Xeon).", "melt, quench and vibrations of the glass with PET-MAD, 6 runs (115 atoms): 1,742 to 2,979 s each on 4 vCPUs (AMD EPYC, Intel Xeon).", "r²SCAN relaxation of the glass in our DFT code, 6 runs (115 atoms): 110 to 466 s each on 16 vCPUs (AMD EPYC, Intel Xeon).", "levels of the glass in our DFT code, once with HSE06 and twice with dielectric-dependent PBE0, 6 runs (115 atoms): 327 to 579 s each on 16 vCPUs (AMD EPYC).", "melt and quench of the film with PET-MAD, 16 runs (147 atoms): 1,223 to 2,974 s each on 4 vCPUs (AMD EPYC, Intel Xeon).", "relaxation of the sheet on the film with PET-MAD and D3, 16 runs (183 atoms): 375 to 988 s each on 4 vCPUs (AMD EPYC, Intel Xeon).", "r²SCAN+rVV10 relaxation of the stack in our DFT code, 16 runs (183 atoms): 73 to 356 s each on 16 vCPUs (AMD EPYC, Intel Xeon)."]}